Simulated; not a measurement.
{"series": "dissociative adsorption, as the site changes (reaction: GaCl₃(g) → GaCl₂* + Cl*; crystal: AlN; face: (10-10); cover of the other sites: none)", "what_changes": "the site", "about": "These values are gathered from the members' own records, and the series may have further members that aren't given here. A pair of members is compared in the methods that have both. The methods disagree on it if two put it in opposite orders, each by more than any stated margin, and it's otherwise too close to tell if one is within that margin. Signs are counted likewise. A percentage is null where the mean size is within the margin. Agreement between methods doesn't show that they're right.", "quantities": [{"quantity": "the adsorption energy, in eV", "methods_and_checks": ["Plane-wave PAW DFT on slabs in the DFT code, with no zero-point terms. A learned potential proposed the structures, r²SCAN+rVV10 converged them, and any other method is a single point on those. This sort of step missed our check against measurements. Against 3 measured activation energies of hydrides' and HCl's sticking on Si(001) and Ge(001), with zero-point terms added and the lowest of our mechanisms for each, r²SCAN+rVV10 was off by 0.33 eV on average (98% of their mean size), and too low in each. On the same structures the error was 0.26 eV (77%) in HSE06-D3(BJ), 0.21 eV (62%) in rev-vdW-DF2, 0.19 eV (57%) in RPBE. An apparent activation energy of sticking is only a rough measure of the saddle's energy from the gas. RPBE has no dispersion term, so can put a state that dispersion binds, as it does a large adsorbed molecule, far too high. The methods' agreement is therefore also counted without it."], "members": [{"member": "at two bonded surface atoms (bare Al and bare N)", "note": "Its own record lists a doubt. Its path starts with one bond already parted, for which no saddle was located.", "r²SCAN+rVV10": -3.98, "HSE06-D3(BJ)": -4.26, "rev-vdW-DF2": -3.64, "RPBE": -2.44, "ωB97M-V": -4.01}, {"member": "at two top atoms that face each other across a trough (bare Al and bare N)", "note": "Its own record lists a doubt.", "r²SCAN+rVV10": -3.98, "HSE06-D3(BJ)": -4.26, "rev-vdW-DF2": -3.64, "RPBE": -2.44, "ωB97M-V": -4.01}], "agreement": {"margin": 0.03, "all methods but RPBE": {"on_each_member's_sign": {"agree": 2, "disagree": 0}, "on_each_pair's_order": {"agree": 0, "disagree": 0, "too_close_to_tell": 1}}, "all methods": {"on_each_member's_sign": {"agree": 2, "disagree": 0}, "on_each_pair's_order": {"agree": 0, "disagree": 0, "too_close_to_tell": 1}}, "HSE06-D3(BJ) against r²SCAN+rVV10": {"on_each_member's_sign": {"agree": 2, "disagree": 0}, "on_each_pair's_order": {"agree": 0, "disagree": 0, "too_close_to_tell": 1}, "mean_difference": -0.28, "mean_absolute_difference_as_percent_of_the_mean_size": 7.0, "mean_absolute_difference_in_changes_between_members_as_percent_of_their_mean_size": null}, "rev-vdW-DF2 against r²SCAN+rVV10": {"on_each_member's_sign": {"agree": 2, "disagree": 0}, "on_each_pair's_order": {"agree": 0, "disagree": 0, "too_close_to_tell": 1}, "mean_difference": 0.34, "mean_absolute_difference_as_percent_of_the_mean_size": 8.5, "mean_absolute_difference_in_changes_between_members_as_percent_of_their_mean_size": null}, "ωB97M-V against r²SCAN+rVV10": {"on_each_member's_sign": {"agree": 2, "disagree": 0}, "on_each_pair's_order": {"agree": 0, "disagree": 0, "too_close_to_tell": 1}, "mean_difference": -0.03, "mean_absolute_difference_as_percent_of_the_mean_size": 0.8, "mean_absolute_difference_in_changes_between_members_as_percent_of_their_mean_size": null}, "RPBE against r²SCAN+rVV10": {"on_each_member's_sign": {"agree": 2, "disagree": 0}, "on_each_pair's_order": {"agree": 0, "disagree": 0, "too_close_to_tell": 1}, "mean_difference": 1.54, "mean_absolute_difference_as_percent_of_the_mean_size": 38.7, "mean_absolute_difference_in_changes_between_members_as_percent_of_their_mean_size": null}}}, {"quantity": "the reaction energy, in eV", "methods_and_checks": ["Plane-wave PAW DFT on slabs in the DFT code, with no zero-point terms. A learned potential proposed the structures, r²SCAN+rVV10 converged them, and any other method is a single point on those. This sort of step missed our check against measurements. Against 3 measured activation energies of hydrides' and HCl's sticking on Si(001) and Ge(001), with zero-point terms added and the lowest of our mechanisms for each, r²SCAN+rVV10 was off by 0.33 eV on average (98% of their mean size), and too low in each. On the same structures the error was 0.26 eV (77%) in HSE06-D3(BJ), 0.21 eV (62%) in rev-vdW-DF2, 0.19 eV (57%) in RPBE. An apparent activation energy of sticking is only a rough measure of the saddle's energy from the gas. RPBE has no dispersion term, so can put a state that dispersion binds, as it does a large adsorbed molecule, far too high. The methods' agreement is therefore also counted without it."], "members": [{"member": "at two bonded surface atoms (bare Al and bare N)", "note": "Its own record lists a doubt.", "r²SCAN+rVV10": -4.1, "HSE06-D3(BJ)": -4.39, "rev-vdW-DF2": -3.76, "RPBE": -2.64, "ωB97M-V": -4.17}, {"member": "at two top atoms that face each other across a trough (bare Al and bare N)", "note": "Its own record lists a doubt.", "r²SCAN+rVV10": -3.78, "HSE06-D3(BJ)": -4.07, "rev-vdW-DF2": -3.46, "RPBE": -2.36, "ωB97M-V": -3.87}], "agreement": {"margin": 0.03, "all methods but RPBE": {"on_each_member's_sign": {"agree": 2, "disagree": 0}, "on_each_pair's_order": {"agree": 1, "disagree": 0}}, "all methods": {"on_each_member's_sign": {"agree": 2, "disagree": 0}, "on_each_pair's_order": {"agree": 1, "disagree": 0}}, "HSE06-D3(BJ) against r²SCAN+rVV10": {"on_each_member's_sign": {"agree": 2, "disagree": 0}, "on_each_pair's_order": {"agree": 1, "disagree": 0}, "mean_difference": -0.29, "mean_absolute_difference_as_percent_of_the_mean_size": 7.4, "mean_absolute_difference_in_changes_between_members_as_percent_of_their_mean_size": 0.0}, "rev-vdW-DF2 against r²SCAN+rVV10": {"on_each_member's_sign": {"agree": 2, "disagree": 0}, "on_each_pair's_order": {"agree": 1, "disagree": 0}, "mean_difference": 0.33, "mean_absolute_difference_as_percent_of_the_mean_size": 8.4, "mean_absolute_difference_in_changes_between_members_as_percent_of_their_mean_size": 6.3}, "ωB97M-V against r²SCAN+rVV10": {"on_each_member's_sign": {"agree": 2, "disagree": 0}, "on_each_pair's_order": {"agree": 1, "disagree": 0}, "mean_difference": -0.08, "mean_absolute_difference_as_percent_of_the_mean_size": 2.0, "mean_absolute_difference_in_changes_between_members_as_percent_of_their_mean_size": 6.3}, "RPBE against r²SCAN+rVV10": {"on_each_member's_sign": {"agree": 2, "disagree": 0}, "on_each_pair's_order": {"agree": 1, "disagree": 0}, "mean_difference": 1.44, "mean_absolute_difference_as_percent_of_the_mean_size": 36.5, "mean_absolute_difference_in_changes_between_members_as_percent_of_their_mean_size": 12.5}}}]}